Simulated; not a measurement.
{"film": "amorphous TiSi₂O₆", "guest": "Au", "method": "Plane-wave PAW DFT in our DFT code, at Γ, in fixed periodic cells with one added atom of the guest. Many starts were proposed by a learned potential, and r²SCAN found every structure here, with a cutoff of 330 eV, coarse grids and a held total spin. Energies are single points at those structures, with a free spin and the program's search for lower electronic states, in r²SCAN, r²SCAN+rVV10 and PBEsol at 570 eV, and in HSE06 and DD-PBE0 at 510 eV. (The cutoffs are smooth, and the program's warnings quote their upper ends, 10% higher.) Another method may prefer another site, spin or path than r²SCAN's. DD-PBE0 is PBE0 with 1/ε∞ of exact exchange, here 0.37. A full shell with a wide gap was tested for a magnetic state only in r²SCAN. There is no spin–orbit coupling, and no thermal or zero-point term. A cell's highest filled and lowest empty Kohn–Sham levels are given where they lie at the guest, shifted for its images, which can put them outside the gap.", "cells": "The film is modelled by 5 periodic cells, with no surface, which were chosen from 8 for a low energy and a wide gap. They were quenched from the melt, with springs to keep hot anions from pairing: 3 by the learned potential NEP89, under 1 GPa, at a median of about 10 K/ps and 2 by the learned potential PET-MAD-S 1.6 at a median of about 300 K/ps. The learned potential PET-MAD-S 1.6 then annealed each briefly and kept whichever of 210 or more local disturbances lowered it, and r²SCAN+rVV10 relaxed it to zero stress. This record uses 2 of them.", "check_against_measurements": "We found no measured energy of solution or charge level to check these against. Ten ions' bonds in silica, two silicate glasses and As₂Se₃ were a mean of 3.7% from those in X-ray absorption, and mostly too long, which missed our mark of 3%. The measured ions have compensating charges nearby, which these lack, and six are in a glass of another composition.", "known_errors": "Cells scatter by a median 0.14 eV, and in 10 trials another seed's first search moved the stablest energy by a mean of 0.15 eV (each about 6% of a typical one), and at worst by 0.65 eV. In cells four times as large, 9 energies at charge +1 moved by a mean of 0.02 eV (about 1%), 16 at +2 by 0.10 eV (2%), and 10 at higher charges by 0.25 eV (5%), and at worst by 0.53 eV. About a tenth of charged sites have a potential that is centred away from the guest, and can be further off. VASP's r²SCAN, at the same structures, differed from 21 energies of solution by a mean of 0.04 eV (1.5%). A search twice as hard found a site over 0.1 eV lower for 16 of 81 charges, and ended that much higher for 3. Real films have rarer and deeper sites, and other defects, than a few small cells do, and their density may differ.", "film_alone": {"atoms_in_a_cell": {"O": 72, "Si": 24, "Ti": 12}, "density_g_per_cm3": 2.47, "r²SCAN_permittivity_at_Γ_as_a_median_of_three_cells": {"static": 5.7, "optical": 2.7}, "gap_at_Γ_eV": {"r²SCAN": 3.78, "r²SCAN+rVV10": 3.78, "PBEsol": 3.38, "HSE06": 5.08, "DD-PBE0": 7.1}}, "definitions": "An energy of solution is that of moving one atom from its own crystal (fcc Au, relaxed in each semilocal method on a dense mesh), or from the vacuum, to the lowest site found in a cell. Any electrons go to or from the middle of that method's gap. A real contact sets another Fermi level, and each eV higher adds the charge × 1 eV, so a negative energy needn't mean that the metal dissolves. A charge is the whole cell's, and needn't be the guest's oxidation state. Its images are corrected by Kumagai and Oba's scheme. Charges from −1 to +3 were tried. A learned potential relaxed over 100 starts in a cell, in its voids and its bonds, and at each charge r²SCAN relaxed the lowest few and some others. In cell 1 r²SCAN also started from low sites found there for W, Ru and Ir. In cell 2 r²SCAN also started from low sites found there for Rh and Ir. The guest replaces no atom, so a slow reaction with the film could end lower. A charge has values only if r²SCAN leaves no loose electron, hole or spin in the film in at least half of the cells, though the film's own bonds may take up or give a pair of electrons. A level under 0 or over the gap lies in a band. Two of the film's atoms count as bonded up to 0.33 Å over their covalent radii's sum, unless both are Si, Ge, B or P and they share two or more N, O or C neighbours. A bond is listed as broken or made only if their distance also changes by over 0.5 Å, and a metal's contacts with metals, Si or Ge aren't listed.", "stablest_charge_at_mid-gap": {"r²SCAN": "+1", "r²SCAN+rVV10": "+1", "PBEsol": "+1", "HSE06": "+1", "DD-PBE0": "+1"}, "its_mean_energy_of_solution_eV": {"from_its_crystal": {"PBEsol": 1.4}, "from_the_free_atom": {"r²SCAN": -2.25, "r²SCAN+rVV10": -2.64, "PBEsol": -2.33, "HSE06": -1.76, "DD-PBE0": -1.89}}, "references'_moments_μB": {"the_free_atom": 1.0}, "mean_charge_levels_over_the_valence_edge_eV": {"r²SCAN": {"+3/+2": -0.17, "+2/+1": 0.06, "+1/−1": 3.05}, "r²SCAN+rVV10": {"+3/+2": -0.16, "+2/+1": 0.09, "+1/−1": 3.03}, "PBEsol": {"+3/+2": -0.19, "+2/+1": -0.16, "+1/−1": 2.77}, "HSE06": {"+3/+2": 0.45, "+2/+1": 0.74, "+1/−1": 3.99}, "DD-PBE0": {"+3/+2": 1.37, "+2/+1": 1.87, "+1/−1": 5.23}}, "methods_agree_on": {"the_stablest_charge": true, "the_sign_from_its_crystal": true, "the_sign_from_the_free_atom": true}, "by_charge": {"−1": {"mean_from_its_crystal_eV": {"r²SCAN": 3.5, "r²SCAN+rVV10": 3.47, "PBEsol": 3.56}, "mean_from_the_free_atom_eV": {"r²SCAN": 0.08, "r²SCAN+rVV10": -0.35, "PBEsol": -0.17, "HSE06": 1.15, "DD-PBE0": 1.46}, "r²SCAN_lowest_sites": {"cell 1": {"from_its_crystal_eV": 3.42, "charge_correction_in_that_eV": 0.26, "film's_bonds_changed": {"made": {"Ti–O": 2}}, "neighbours_Å": "Ti 2.63, Ti 2.88", "guest's_Bader_charge_e": -0.44, "cell's_moment_μB": 0, "highest_filled_level": {"over_the_film's_valence_edge_eV": 2.42, "share_on_the_guest": 0.57}, "atoms_within_3.6_Å_of_the_guest_xyz": "Ti 1.24 2.31 0.18; Ti -1.78 1.84 -1.32; O 1.63 1.99 -1.52; O -0.89 2.88 0.09; O 0.91 1.94 2.13; O 0.00 -2.73 -1.36; O -0.70 1.65 -2.68; O -2.99 0.50 -1.12; O -3.07 -0.98 1.06; O 2.07 -2.69 0.51; O 1.44 -0.11 -3.22; O -1.22 -2.67 1.99; Si -3.41 -0.94 -0.52"}, "cell 2": {"from_its_crystal_eV": 3.59, "charge_correction_in_that_eV": 0.28, "film's_bonds_changed": {"broken": {"Si–O": 1}, "made": {"Ti–O": 2}}, "neighbours_Å": "O 2.15, Si 2.25", "guest's_Bader_charge_e": -0.63, "cell's_moment_μB": 0, "highest_filled_level": {"over_the_film's_valence_edge_eV": 2.14, "share_on_the_guest": 0.51}, "atoms_within_3.6_Å_of_the_guest_xyz": "O -1.79 -0.97 0.69; Si 2.01 0.95 -0.33; O 1.69 -2.15 -0.62; Ti -1.77 -0.16 2.36; O 2.79 0.95 1.11; O 1.78 2.45 -0.96; Ti 1.58 -1.52 -2.36; O 2.93 0.19 -1.46; O 0.82 -0.09 -3.21; O -2.03 1.64 2.22; Ti -2.56 -2.26 -0.35; O -0.42 -0.40 3.54"}}}, "+1": {"mean_from_its_crystal_eV": {"PBEsol": 1.4}, "mean_from_the_free_atom_eV": {"r²SCAN": -2.25, "r²SCAN+rVV10": -2.64, "PBEsol": -2.33, "HSE06": -1.76, "DD-PBE0": -1.89}, "r²SCAN_lowest_sites": {"cell 1": {"from_its_crystal_eV": 1.2, "charge_correction_in_that_eV": 0.24, "film's_bonds_changed": {"made": {"Ti–O": 1}}, "neighbours_Å": "O 1.98, O 2.03", "guest's_Bader_charge_e": 0.54, "cell's_moment_μB": 0, "highest_filled_level": {"over_the_film's_valence_edge_eV": -0.32, "share_on_the_guest": 0.68}}, "cell 2": {"charge_correction_in_that_eV": 0.2, "film's_bonds_changed": {"made": {"Ti–O": 1}}, "neighbours_Å": "O 1.99, O 2.02", "guest's_Bader_charge_e": 0.54, "cell's_moment_μB": 0, "highest_filled_level": {"over_the_film's_valence_edge_eV": -0.07, "share_on_the_guest": 0.68}, "atoms_within_3.6_Å_of_the_guest_xyz": "O -1.39 -1.03 0.99; O 1.46 1.04 -0.94; Si 2.19 -0.06 -1.98; O -0.70 1.08 2.83; Ti -1.44 -0.57 2.77; O 1.14 -0.91 -2.86; O 0.85 2.78 1.41; Si -0.61 2.55 2.15; O -1.72 2.77 0.97; Ti 1.37 3.04 -0.77; O -0.80 -2.50 -2.23; O 3.09 -1.12 -1.19"}}}, "+2": {"mean_from_its_crystal_eV": {"r²SCAN": 3.01, "r²SCAN+rVV10": 2.98, "PBEsol": 3.25}, "mean_from_the_free_atom_eV": {"r²SCAN": -0.42, "r²SCAN+rVV10": -0.84, "PBEsol": -0.49, "HSE06": 0.04, "DD-PBE0": -0.22}, "r²SCAN_lowest_sites": {"cell 1": {"from_its_crystal_eV": 2.78, "charge_correction_in_that_eV": 0.72, "film's_bonds_changed": {"broken": {"Ti–O": 2}, "made": {"Ti–O": 4}}, "neighbours_Å": "O 1.99, O 2.12, O 2.21", "guest's_Bader_charge_e": 0.95, "cell's_moment_μB": 1.0, "guest's_Hirshfeld_moment_μB": 0.55, "highest_filled_level": {"over_the_film's_valence_edge_eV": -0.35, "share_on_the_guest": 0.45}, "lowest_empty_level": {"over_the_film's_valence_edge_eV": 0.79, "share_on_the_guest": 0.53}, "atoms_within_3.6_Å_of_the_guest_xyz": "O -1.55 -1.08 -0.63; O 1.78 0.65 0.95; O 0.65 -1.38 1.61; O 1.34 -0.72 -2.36; O -1.64 1.76 -1.49; Si 1.54 -0.28 2.52; O 0.80 -2.87 -0.89; Si -2.99 -0.96 0.10; O -1.74 2.59 1.04; Si -2.63 1.99 -0.18; Ti 0.58 -3.17 0.89; O -3.32 0.61 0.30; Si 0.87 -2.28 -2.38; Si 2.87 1.93 0.88; O 0.93 1.11 3.26"}, "cell 2": {"from_its_crystal_eV": 3.25, "charge_correction_in_that_eV": 1.03, "film's_bonds_changed": "none", "neighbours_Å": "O 1.98, O 2.08, O 2.27", "guest's_Bader_charge_e": 1.01, "cell's_moment_μB": 1.0, "guest's_Hirshfeld_moment_μB": 0.57, "lowest_empty_level": {"over_the_film's_valence_edge_eV": -0.17, "share_on_the_guest": 0.56}, "atoms_within_3.6_Å_of_the_guest_xyz": "O -1.07 0.50 1.59; O 1.39 -0.56 -1.44; O -0.55 1.96 -1.01; O 2.01 1.97 -0.22; O 2.06 -1.94 0.72; Si 1.00 2.47 -1.37; O 2.42 0.38 1.83; Si 2.61 -1.52 -0.74; Si -1.93 -0.50 2.61; Si 1.65 0.16 -2.99; O -0.37 3.12 1.59; O 1.38 1.73 -2.75; Si 2.77 1.83 1.22; Si 2.58 -1.22 2.12; O -2.53 -1.75 1.82"}}}, "+3": {"mean_from_its_crystal_eV": {"r²SCAN": 5.07, "r²SCAN+rVV10": 5.03, "PBEsol": 5.12}, "mean_from_the_free_atom_eV": {"r²SCAN": 1.65, "r²SCAN+rVV10": 1.21, "PBEsol": 1.39, "HSE06": 2.13, "DD-PBE0": 1.97}, "r²SCAN_lowest_sites": {"cell 1": {"from_its_crystal_eV": 4.84, "charge_correction_in_that_eV": 1.85, "film's_bonds_changed": {"broken": {"Ti–O": 2}, "made": {"Ti–O": 4}}, "neighbours_Å": "O 1.95, O 2.00, O 2.11, O 2.31", "guest's_Bader_charge_e": 1.25, "cell's_moment_μB": 0, "lowest_empty_level": {"over_the_film's_valence_edge_eV": -0.17, "share_on_the_guest": 0.43}}, "cell 2": {"from_its_crystal_eV": 5.31, "charge_correction_in_that_eV": 2.07, "film's_bonds_changed": {"broken": {"Ti–O": 1, "Si–O": 1}, "made": {"Si–O": 1, "Ti–O": 1}}, "neighbours_Å": "O 1.93, O 1.95, O 2.01, O 2.32", "guest's_Bader_charge_e": 1.32, "cell's_moment_μB": 0, "lowest_empty_level": {"over_the_film's_valence_edge_eV": 0.04, "share_on_the_guest": 0.4}}}}}, "charges_with_no_value": {"0": "In r²SCAN an electron lies in the film, away from the guest, in most or all of the cells."}, "doubts": ["Some of these results are doubtful; see the notes after them."], "notes_on_the_results": {"doubts": ["At charge +2 in cell 1, the film ends 0.06 eV lower in r²SCAN once the guest is taken out again, and that gain isn't counted.", "At charge +3 in cell 1, the film ends 0.06 eV lower in r²SCAN once the guest is taken out again, and that gain isn't counted."]}, "run_times": ["the guest's starting places, by geometry alone, 2 runs: 10 to 12 s each on 4 vCPUs (AMD EPYC 9755).", "relaxations with a learned potential, and not DFT, 20 runs (109 atoms): 3 to 21 s each on one shared H100.", "relaxations at each charge, in r²SCAN at the searches' cutoff, in our DFT code, 2 runs (109 atoms): 118 to 123 s each on one H100.", "relaxations at each charge, in r²SCAN at the searches' cutoff, in our DFT code, 8 runs (109 atoms): 354 to 868 s each on 4 vCPUs (AMD EPYC 9755).", "single points in r²SCAN, then r²SCAN+rVV10, then PBEsol, with the search for lower states, in our DFT code, 10 runs (108 to 109 atoms): 96 to 434 s each on 8 vCPUs (AMD EPYC, AMD EPYC 9755).", "single points in HSE06, then DD-PBE0, with the search for lower states, in our DFT code, 2 runs (108 atoms): 19 to 23 s each on one H200.", "relaxations of the film with the guest taken out, in r²SCAN at the searches' cutoff, in our DFT code, 2 runs (108 atoms): 544 to 577 s each on 4 vCPUs (AMD EPYC 9755).", "single points in r²SCAN, with the search for lower states, in our DFT code, 2 runs (108 atoms): 138 to 342 s each on 8 vCPUs (AMD EPYC 9755).", "single points in HSE06, then DD-PBE0, with the search for lower states, in our DFT code, 8 runs (109 atoms): 17 to 73 s each on one H100.", "the free atom in r²SCAN, in our DFT code (1 atoms): 26 s on 8 vCPUs (AMD EPYC).", "the free atom in r²SCAN+rVV10, in our DFT code (1 atoms): 33 s on 8 vCPUs (AMD EPYC).", "the free atom in PBEsol, in our DFT code (1 atoms): 16 s on 8 vCPUs (AMD EPYC).", "the free atom in HSE06, in our DFT code (1 atoms): 22 s on 8 vCPUs (AMD EPYC).", "the free atom in DD-PBE0, in our DFT code (1 atoms): 43 s on 8 vCPUs (AMD EPYC 9755).", "the guest's own crystal, relaxed in r²SCAN, in our DFT code (1 atoms): 10 s on 8 vCPUs (AMD EPYC).", "the guest's own crystal, relaxed in r²SCAN+rVV10, in our DFT code (1 atoms): 11 s on 8 vCPUs (AMD EPYC).", "the guest's own crystal, relaxed in PBEsol, in our DFT code (1 atoms): 8 s on 8 vCPUs (AMD EPYC)."]}